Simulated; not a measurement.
{"formula": "VCrMn", "space_group": "P4mm", "property": "optical response and colour of a metal", "method": {"name": "r²SCAN", "program": "dft", "known_error": "In our tests on 21 metals, its reflectance near 633 nm missed the measured one by 4 percentage points in the median, but by 19 to 28 in copper, TiN and AuAl₂, and in an earlier test by 38 in VN."}, "notes": ["The spectrum is that of independent particles, without local fields or spin–orbit coupling. The free electrons' damping isn't calculated, but taken as 0.1 eV. The transitions between bands are smeared by 0.1 eV, and their lifetimes, which would smooth peaks and dips, are left out.", "A reflectance is a flat surface's at normal incidence, and the colour is that of its mirror reflection in daylight. They and ε are means over polarisations. The film is free-standing and has that mean ε, and the sunlight is AM1.5G. The sphere is far smaller than the wavelength, and a value for a range is a mean over photon energy. The dip is the lowest clear local minimum from 390 to 750 nm, and its place is only rough.", "These are the figures of the magnetic order that is given, and can change much with that order. The plasma energy and colour can be far off if the moments are false.", "The lowest plasmon is taken as the first energy at which ε₁ rises through zero with an ε₂ under 2, or under 5 if that zero is sharp. The strongest peak of energy loss can lie far higher. Over 8 eV ε₁ often grazes zero, so the plasmon can be many eV wide, and another zero could have counted. Its energy hasn't been tested against measurement.", "The remaining notes are on the crystal's structure and ground state.", "r²SCAN puts the magnetic metals Cr, Fe and Co too low in energy beside many of their compounds, so one that has been made can seem unstable, most of all where that element is among its competing phases.", "r²SCAN can give a metal moments that are too large, or that the real one lacks, and can choose the wrong order.", "r²SCAN's large moments on V or Cr made several metals' volumes over 5% too large in our tests."], "structure": {"cell": {"a": 2.983, "c": 8.891}, "sites": [["V", "1a", 0, 0, 0], ["V", "1a", 0, 0, 0.3339], ["Cr", "1a", 0, 0, 0.6642], ["Cr", "1b", 0.5, 0.5, 0.4999], ["Mn", "1b", 0.5, 0.5, 0.1676], ["Mn", "1b", 0.5, 0.5, 0.8355]], "relaxed_in": "r²SCAN", "starting_structure": "a calculated one from the Alexandria database"}, "values": {"unscreened_plasma_energy_of_free_electrons_eV": 3.29, "least_unscreened_plasma_energy_over_polarisations_eV": 2.72, "polarisation_of_plasmon_and_onset": "across c", "lowest_plasmon_eV": 15.82, "interband_onset_eV": null, "reflectance_percent": {"450 nm": 48, "550 nm": 49, "633 nm": 52, "650 nm": 54}, "permittivity_at_633_nm": {"ε1": 4.6, "ε2": 22}, "dip_in_reflectance": {"wavelength_nm": 460, "reflectance_percent": 48}, "interband_ε2": {"0.5 eV": 43, "0.75 eV": 28, "1 eV": 24, "1.25 eV": 25, "1.5 eV": 29, "2 eV": 21, "3 eV": 22, "5 eV": 11}, "colour_CIELAB": {"L*": 76, "a*": 2, "b*": 1, "C*": 2}, "sunlight_absorbed_by_an_opaque_piece_percent": 46, "daylight_through_a_10_nm_film_percent": 22, "width_of_hyperbolic_range_eV": 0.0, "absorption_of_a_small_sphere_in_water_um2_per_um3": {"400 to 700 nm": 9.8, "700 to 1350 nm": 3.9}, "mean_interband_ε2_from_800_to_2500_nm": 28}, "ground_state": {"method": "r²SCAN", "program": "dft", "energy_above_hull_meV_per_atom": 27, "magnetic_order": "ferrimagnetic"}, "notes_on_the_results": {"notes": ["The free electrons' plasma energy is 3.29 eV (3.5 across c and 2.7 along c). The plasmon is given for light polarised across c, where the crystal conducts best. That polarisation's ε₁ first rises through zero at 0.80 eV, but with an ε₂ of 23 that is too damped to count as a plasmon. The lowest zero that is sharp, or has little loss, is the plasmon at 15.82 eV.", "Up to 8 eV, the mean ε₂ of the transitions between bands has local peaks of 32 at 1.6 eV, 26 at 3.3 eV and 4.4 at 7.5 eV. For light polarised across c, the ε₂ of the transitions between bands is already over 1 at 0.3 eV, the lowest energy that is looked at, so no onset is given. A clear window, in which it stays under 1 just above the plasmon, is looked for only where the plasmon lies under 5 eV.", "The absorption of a small sphere of it in water has no strong, clear peak between 0.5 and 5 eV, but rises to 40 μm² per μm³ by 5 eV. The sphere's plasmon needs ε₁ near −3.5 and a small ε₂.", "From 0.48 eV to 0.80 eV, ε₁ is negative for one polarisation and positive for another, and that is the widest of several such stretches. But to count as hyperbolic it has to be larger in size than ε₂ in both, and no such range is 0.05 eV wide. Within that stretch it comes nearest at 0.68 eV, where ε is −15 + 27i across c and 16 + 43i along c."]}, "run_times": {"this_property": ["r²SCAN single point with independent-particle optics (6 atoms, 1,152 k-points, 100 bands, k·p interpolation between the k-points, spin-polarised): 3.1 min on 4 vCPUs (AMD EPYC)."]}}